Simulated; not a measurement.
{"formula": "Ba11Cd6Sb12", "space_group": "C2/m", "property": "Mössbauer parameters", "of": {"nucleus": "121Sb"}, "method": {"name": "r²SCAN+rVV10", "program": "dft", "known_error": "In our tests its isomer shifts missed 16 measured ones by 0.5 mm/s on average, and its quadrupole couplings missed 83 measured ones of various elements, three of them Sb's, by 10% in the median."}, "notes": ["The parameters are for atoms at rest. Velocities are for the γ ray of 37.13 keV. The coupling is eQVzz, for the ground level's tabulated quadrupole moment Q of −543 mb (Stone, IAEA, INDC(NDS)-0833, 2021). A site's number counts its element's sites in the structure's order.", "The isomer shift is against InSb, from the density at the nucleus by a straight line that is fitted to the measured shifts of 16 sites. In our tests that line put InSb itself at +0.47 mm/s, and not at zero. How well it ranks similar crystals hasn't been tested.", "Spin–orbit coupling is left out, which can move the gradients at and beside Sb. In our tests it moved some heavy elements' by next to nothing, and Bi's in Bi₂Se₃ by over half.", "Where the asymmetry is near 1, the signs and Vzz's axis say little.", "The remaining notes are on the crystal's structure and ground state.", "With spin–orbit coupling a gap in r²SCAN+rVV10 is usually too narrow, so it needn't be nearer the real one than the gap without."], "caution": "The crystal's structure or ground state is in some doubt; see the notes after the results.", "values": {"sites": {"Sb1": {"isomer_shift_mm_per_s": 0.76, "quadrupole_coupling_mm_per_s": 11.13, "Vzz_1e21_V_per_m2": -25.4, "asymmetry": 0.61, "Vzz_axis": "at 86° to its shortest bond (to Cd)"}, "Sb2": {"isomer_shift_mm_per_s": 0.64, "quadrupole_coupling_mm_per_s": 8.85, "Vzz_1e21_V_per_m2": -20.2, "asymmetry": 0.04, "Vzz_axis": "at 81° to its shortest bond (to Cd)"}, "Sb3": {"isomer_shift_mm_per_s": 0.94, "quadrupole_coupling_mm_per_s": -8.95, "Vzz_1e21_V_per_m2": 20.4, "asymmetry": 0.38, "Vzz_axis": "towards a neighbouring Cd"}, "Sb4": {"isomer_shift_mm_per_s": 0.76, "quadrupole_coupling_mm_per_s": 9.18, "Vzz_1e21_V_per_m2": -20.9, "asymmetry": 0.58, "Vzz_axis": "at 88° to its shortest bond (to Cd)"}, "Sb5": {"isomer_shift_mm_per_s": 0.81, "quadrupole_coupling_mm_per_s": 9.56, "Vzz_1e21_V_per_m2": -21.8, "asymmetry": 0.81, "Vzz_axis": "along b"}, "Sb6": {"isomer_shift_mm_per_s": 0.27, "quadrupole_coupling_mm_per_s": -15.64, "Vzz_1e21_V_per_m2": 35.7, "asymmetry": 0.88, "Vzz_axis": "towards a neighbouring Sb"}}, "mean_isomer_shift_mm_per_s": 0.7}, "structure": {"cell": {"a": 34.201, "b": 4.913, "c": 13.239, "beta": 109.7}, "sites": [["Ba", "2a", 0, 0, 0], ["Ba", "4i", 0.0177, 0, 0.6792], ["Ba", "4i", 0.1134, 0, 0.5095], ["Ba", "4i", 0.126, 0, 0.0204], ["Ba", "4i", 0.1989, 0, 0.3466], ["Ba", "4i", 0.2806, 0, 0.134], ["Cd", "4i", 0.2182, 0, 0.6717], ["Cd", "4i", 0.4007, 0, 0.2541], ["Cd", "4i", 0.4542, 0, 0.7612], ["Sb", "4i", 0.0862, 0, 0.2361], ["Sb", "4i", 0.1468, 0, 0.7829], ["Sb", "4i", 0.2934, 0, 0.8562], ["Sb", "4i", 0.3072, 0, 0.455], ["Sb", "4i", 0.4535, 0, 0.1201], ["Sb", "4i", 0.4579, 0, 0.493]], "relaxed_in": "r²SCAN+rVV10", "starting_structure": "a calculated one from the Materials Project"}, "ground_state": {"method": "r²SCAN+rVV10", "program": "dft", "energy_above_hull_meV_per_atom": 0, "magnetic_order": "none"}, "notes_on_the_results": {"notes": ["By Löwdin's projections, Sb1's valence shell holds 1.64 s and 4.17 p electrons, of which the p orbital along the axis of Vzz holds 1.48 electrons, and the two across it 1.34 each on average; Sb5's valence shell holds 1.60 s and 4.12 p electrons, of which the p orbital along the axis of Vzz holds 1.43 electrons, and the two across it 1.34 each on average; Sb6's valence shell holds 1.58 s and 3.79 p electrons, of which the p orbital along the axis of Vzz holds 0.97 electrons, and the two across it 1.41 each on average. These counts move charge from anions to cations, so they compare only between sites with like neighbours, and to about 0.03 electron. In our tests such counts followed large changes of a gradient, but not always those of about 10%. In a few test crystals an s electron was worth about −19 mm/s of shift, and a p electron +1.", "The remaining notes are on the crystal's structure and ground state.", "The ground state's band edges weren't searched for again with spin–orbit coupling, so its gap with that may be too wide.", "In r²SCAN+rVV10, a gap as narrow as this crystal's is often half the real one, or less."]}, "run_times": {"this_property": ["r²SCAN+rVV10 single point with electric field gradients (29 atoms, 40 k-points): 39 s on 16 vCPUs (AMD EPYC).", "r²SCAN+rVV10 single point (29 atoms, 40 k-points): 55 s on 16 vCPUs (AMD EPYC).", "Together these used 25 vCPU-minutes."]}}